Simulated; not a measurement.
{"formula": "Ba2CuMgV2F14", "space_group": "C2/c", "property": "relaxed structure and formation energy", "method": {"name": "r²SCAN+U (U = 1 eV on V)", "program": "dft", "known_error": "On oxides and halides with a U in our tests, it missed measured formation enthalpies by 0.03 eV per atom and volumes by 1% on average. Its competing phases and elements may have used any of our builds. Put on one zero, their energies agreed within 0.13 meV per atom in nine of ten, but about one magnetic run in fifty ended in another state."}, "notes": ["The hull is built from a list of measured and predicted phases of these elements, in the same method. Most of those were relaxed by a learned potential and then loosely by DFT, which in a few left the potential's cell as it was.", "The energies of the metals with a U, and of O₂, F₂ and Cl₂, each have a shift that is fitted to measured formation enthalpies.", "In our tests on fluorides of Cr and Co, the method favoured the metal's higher valence by about 0.2 eV per metal atom, which bears on the energy above the hull.", "A label such as F1 counts that element's sites, in the structure's order.", "Our list of phases has no other structure of this formula, so none was compared.", "The relaxed crystal is itself among the listed phases, one from the Materials Project.", "r²SCAN+U can choose the wrong magnetic order, or give one to a crystal that really has none."], "caution": "Some of these results are doubtful; see the notes after them.", "structure": {"cell": {"a": 13.941, "b": 5.202, "c": 14.52, "beta": 92.05}, "sites": [["Ba", "8f", 0.1844, 0.4289, 0.1223], ["Cu", "4a", 0, 0, 0], ["Mg", "4e", 0, 0.9441, 0.25], ["V", "8f", 0.1186, 0.486, 0.3733], ["F", "8f", 0.0044, 0.3835, 0.6633], ["F", "8f", 0.0491, 0.0663, 0.123], ["F", "8f", 0.0767, 0.3042, 0.4862], ["F", "8f", 0.1077, 0.198, 0.2897], ["F", "8f", 0.1391, 0.22, 0.9529], ["F", "8f", 0.1684, 0.2972, 0.7738], ["F", "8f", 0.2533, 0.1013, 0.5919]], "relaxed_in": "r²SCAN+U (U = 1 eV on V)", "before_relaxation": {"source": "a calculated one from the Materials Project", "space_group": "C2/c", "cell": {"a": 14.064, "b": 5.339, "c": 14.755, "beta": 92.2}, "sites": [["Ba", "8f", 0.1839, 0.4235, 0.1247], ["Cu", "4a", 0, 0, 0], ["Mg", "4e", 0, 0.936, 0.25], ["V", "8f", 0.1198, 0.4772, 0.374], ["F", "8f", 0.0065, 0.4056, 0.661], ["F", "8f", 0.0472, 0.052, 0.1262], ["F", "8f", 0.0825, 0.2907, 0.4842], ["F", "8f", 0.1126, 0.1914, 0.2894], ["F", "8f", 0.1406, 0.2354, 0.9569], ["F", "8f", 0.1616, 0.2986, 0.7757], ["F", "8f", 0.2483, 0.1019, 0.5991]]}}, "values": {"formation_energy_eV_per_atom": -3.411, "energy_above_hull_meV_per_atom": 26, "band_gap_eV": 1.0, "gap_is_direct": true, "least_direct_gap_eV": 1.0, "density_g_per_cm3": 4.61, "volume_Å3_per_atom": 13.15, "magnetic_order": "ferrimagnetic", "kind_of_order_is_decided_in_this_method": false, "net_moment_μB_per_formula_unit": 3.0, "dimensions_of_bonding": 3, "is_polar": false, "nearest_neighbours_Å": {"V–F": 1.89, "Cu–F": 1.92, "Mg–F": 2.07, "Ba–F": 2.64}, "neighbours": {"Ba": "10 F at 2.64 to 2.96 Å [2 more F at 3.38 to 3.43 Å]", "Cu": "6 F (4 at 1.92 and 2 at 2.37 Å) [CuF₆ octahedron, uneven bonds, angles 84 to 96°]", "Mg": "8 F (6 at 2.07 to 2.12 and 2 at 2.67 Å)", "V": "6 F at 1.89 to 2.00 Å [VF₆ octahedron, angles 85 to 97°]", "F1 and F4": "1 V at 1.90 to 1.93 Å, 1 Mg at 2.07 to 2.12 Å and 1 Ba at 2.78 to 2.95 Å", "F2": "1 Cu at 1.92 Å, 1 Mg at 2.09 Å and 1 Ba at 2.67 Å", "F3": "1 Cu at 1.92 Å, 1 V at 2.00 Å (Cu–F–V 131°) and 1 Ba at 2.81 Å", "F5": "1 V at 1.93 Å, 1 Cu at 2.37 Å (V–F–Cu 117°) and 2 Ba at 2.74 and 2.84 Å", "F6": "1 V at 1.98 Å, 2 Ba at 2.64 and 2.77 Å and 1 Mg at 2.67 Å", "F7": "1 V at 1.89 Å and 2 Ba at 2.67 and 2.96 Å"}, "shortest_distances_of_other_pairs_Å": {"Mg–V": 3.38, "Cu–V": 3.57, "Ba–V": 3.58, "Cu–Mg": 3.64, "Ba–Cu": 3.8}, "lowest_mixture_of_other_formulas": [{"formula": "Ba2CuV2F12", "space_group": "P1", "share_of_atoms": 0.85, "formation_energy_eV_per_atom": -3.364, "structure_is_from": "the Materials Project"}, {"formula": "MgF2", "space_group": "P4_2/mnm", "share_of_atoms": 0.15, "formation_energy_eV_per_atom": -3.849, "structure_is_from": "the Materials Project"}], "energy_above_that_mixture_meV_per_atom": 26}, "notes_on_the_results": {"notes": ["DFT reaches this structure both by itself and after a learned potential has taken the relaxation's first steps. No distortion of lower symmetry was looked for, except any that an order of spins or orbitals brings, so the crystal may be unstable against one.", "Through its 10 F, Ba shares a face with 1 V, edges with 1 Ba, 1 Cu, 2 Mg and 2 V, and corners with 4 Ba, 2 Cu, 1 Mg and 2 V. Through its 6 F, Cu shares edges with 2 Ba, and corners with 4 Ba, 2 Mg and 4 V. Through its 8 F, Mg shares edges with 4 Ba and 2 V, and corners with 2 Ba, 2 Cu and 2 V. Through its 6 F, V shares a face with 1 Ba, edges with 2 Ba and 1 Mg, and corners with 2 Ba, 2 Cu and 1 Mg.", "The formation energy is relative to bcc Ba, fcc Cu, hcp Mg, V's fitted energy and F₂'s fitted energy.", "The magnetic order is undecided, since the lowest states are too close to rank with confidence.", "Occupations of the d shells' natural orbitals, out of 1 for each spin, with U = 1 eV on V: V, majority 0.99, 0.97, 0.23, 0.18, 0.12 and minority 0.19, 0.17, 0.10, 0.07 × 2.", "The electrons with a U may settle in several states, and this is the lowest that a search found in this cell.", "The band gap is direct, at the zone-boundary point k = (1, 0, 0). Both edges of the gap belong to the majority spin. Here k is in the reciprocal axes of the conventional cell.", "The crystal has moments on Cu, which has no U, and in our tests on such compounds the gap in r²SCAN+U was typically a third of HSE06's."]}, "run_times": {"relaxation_and_ground_state": ["The learned potential PET-OMat, first guess at the structure, which DFT may not use (40 atoms): 11 s on 4 vCPUs (AMD EPYC).", "r²SCAN+U single point, 33 runs: from 13 s (40 atoms, 12 k-points, spin-polarised, light settings) to 93 s (40 atoms, 80 k-points, spin-polarised) on 16 vCPUs (AMD EPYC), summing to 28 min.", "r²SCAN+U search for the lowest filling of the orbitals, 3 runs (40 atoms, spin-polarised, light settings): from 48 s (9 k-points) to 11 min (5 k-points) on 4 vCPUs (AMD EPYC), summing to 19 min.", "r²SCAN+U relaxation, 5 runs (40 atoms, spin-polarised): from 36 s (40 k-points, 2 steps) to 73 s (40 k-points, 9 steps) on 16 vCPUs (AMD EPYC), summing to 4.2 min.", "r²SCAN+U single point with band energies, 2 runs (40 atoms, 80 k-points, spin-polarised): 68 s (bands at 42 k-points) and 1.8 min (bands at 98 k-points) on 16 vCPUs (AMD EPYC).", "Together these used 11 vCPU-hours."]}}